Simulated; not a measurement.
{"formula": "Ti4AsN2", "space_group": "Cmcm", "property": "orbital make-up of the electronic states", "method": {"name": "r²SCAN, with Löwdin's projections of the states", "program": "our DFT code", "known_error": "In our tests on 61 crystals, our DFT code and VASP agreed within 0.05 eV on a centre and 1 point on a share nine times in ten, but another choice of orbitals often changes a share by 10 to 60% of itself, and typically moves a centre by 0.1 eV, or by 0.3 for an early metal's d and 0.7 for a metal's p."}, "notes": ["Our DFT code projects the states on free atoms' orbitals, made orthogonal by Löwdin's method, and our own script averages over energy, so counts and shares are approximate.", "A shell's centre is the mean energy of the middle 80% of its filled states, over all its element's atoms, and its marks are the means around their 10% and 90% points. Its count includes its share of the bonds, so a formally empty shell has one too.", "What a shell has below the lowest energy that is counted, as in the 2s bands of N, O and F, is left out, so its count can be short.", "Energies are from the Fermi level, and states are counted down to −12 eV, or −17 for As 4s. A shell may have gaps between its marks, so its centre is a mean and needn't be a level. Weight in a distant band can pull a mark far out, and the centre too.", "Densities of states are of both spins, and are converged to about 5%, except beside narrow peaks and in dips. Those at the Fermi level are averaged over about 0.1 eV, so beside a steep edge they take in its tail.", "The rest of the states lies in shells that aren't named, such as most elements' outer s, or in no orbital, as between the atoms. Most metals' empty p shells aren't projected on, so their neighbours' counts and shares take in part of that weight."], "structure": {"cell": {"a": 3.24, "b": 10.078, "c": 10.535}, "sites": [["Ti", "4a", 0, 0, 0], ["Ti", "4c", 0, 0.4192, 0.25], ["Ti", "8f", 0, 0.2593, 0.6043], ["As", "4c", 0, 0.1104, 0.25], ["N", "8f", 0, 0.3655, 0.0622]], "relaxed_in": "r²SCAN", "starting_structure": "a calculated one from the Alexandria database"}, "values": {"filled_shells": {"Ti 3d": {"electrons_per_atom": 2.8, "centre_eV": -2.68, "lower_mark_eV": -6.0, "upper_mark_eV": -0.4}, "As 4s": {"electrons_per_atom": 1.5, "centre_eV": -12.55, "lower_mark_eV": -13.1, "upper_mark_eV": -10.4}, "As 4p": {"electrons_per_atom": 3.8, "centre_eV": -4.57, "lower_mark_eV": -6.5, "upper_mark_eV": -2.8}, "N 2p": {"electrons_per_atom": 4.2, "centre_eV": -5.4, "lower_mark_eV": -6.7, "upper_mark_eV": -4.1}}, "states_at_the_fermi_level_per_eV_per_atom": 0.46, "mean_states_per_eV_per_atom_in_ranges_from_the_fermi_level": {"−1.5 to 0 eV": 0.48, "−0.3 to 0 eV": 0.49, "0 to 0.3 eV": 0.46, "0 to 1.5 eV": 0.71}, "shares_at_the_fermi_level_percent": {"Ti 3d": 88, "N 2p": 4, "As 4p": 2, "the rest": 5}, "states_at_the_fermi_level_per_eV_per_atom_of_its_element": {"Ti 3d": 0.72, "As 4s": 0.008, "As 4p": 0.078, "N 2p": 0.064}}, "ground_state": {"method": "r²SCAN", "program": "our DFT code", "energy_above_hull_meV_per_atom": 61, "magnetic_order": "none"}, "notes_on_the_results": {"notes": ["Within 1.5 eV of the Fermi level the density of states, per eV and atom and averaged over about 0.1 eV, is highest (0.94) at +0.90 eV. Within 1.5 eV of the Fermi level it is lowest (0.30) at −0.55 eV."]}, "run_times": {"this_property": ["Our DFT code, r²SCAN single point with density of states (14 atoms, 576 k-points, 3,087-point k-mesh for the density of states): 32 s on 16 vCPUs (AMD EPYC)."]}}